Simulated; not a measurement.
{"reaction": "Al(NMe2)(OiPr)2 → Al(NMe2)(OiPr) + OiPr", "what": "Loss of OiPr from (dimethylamido)diisopropoxoaluminium as a radical, in the gas", "ligands": {"NMe2": "dimethylamido", "OiPr": "isopropoxo"}, "about": "Each species is calculated as one uncharged molecule in vacuum, in its lowest form found, whatever its form in a real solid, liquid or vapour. Molecules are chosen to fill series, and some have never been made.", "series": ["Loss of OiPr from M(NMe2)(OiPr)2 as a radical, in the gas", "Loss of X from Al(NMe2)X2 as a radical, in the gas", "Loss of OiPr from Al(OiPr)2Z as a radical, in the gas", "Loss of OiPr from Al(OiPr)ₙ(NMe2)₃₋ₙ as a radical, in the gas"], "method": {"program": "The DFT code, in Gaussian basis sets, with all electrons and scalar relativity (X2C).", "structures": "Shapes, conformers and spins were searched with the learned potential OrbMol-v2. The lowest few of each spin were then relaxed in PBE0-D3(BJ), which also gave the harmonic vibrations. That used x2c-TZVPPall on C and H, and the energies' basis on other atoms.", "energies": "Single points on those structures, each with a search for lower electronic states, in x2c-TZVPPall (quadruple zeta from K on) with added diffuse functions, and with no counterpoise correction. Open shells are unrestricted, and so is a singlet where that lowers it. Each species has the spin that is lowest in ωB97M-V, which is the main method. ωB97M(2) is a double hybrid.", "CCSD(T)": "On restricted Hartree–Fock orbitals, in x2c-TZVPPall, plus MP2's change on going to x2c-QZVPPall with added diffuse functions. Hf to Hg instead have cc-pwCVTZ-PP and cc-pwCVQZ-PP, with core potentials. The valence is correlated, with any shells just under it, and the rest is frozen. It isn't extrapolated to a complete basis.", "thermal_terms": "An ideal gas at 1 bar, of rigid rotors with PBE0-D3(BJ)'s unscaled harmonic vibrations. The entropy of modes under about 100 cm⁻¹ is damped by Grimme's formula. Only one conformer counts, so entropies and free energies of floppy molecules are rough. All the methods share these terms, and the spin–orbit shift.", "charges_and_bond_orders": "Intrinsic charges and spin populations come from the DFT code's own form of intrinsic atomic orbitals, and bond orders are Wiberg–Mayer indices in similar orbitals.", "spin_orbit_coupling": "Only degenerate radicals' first-order lowering is counted, from their PBE0 orbitals, or for a free atom from the DFT code's built-in PBE atom."}, "check_against_measurements": "This reaction counts as unchecked, as the check had too few cases like it. On 36 measured main-group bond enthalpies (nearly all to H, halogens or alkyls, and none of them to Ga or In), ωB97M-V is off by a mean of 10 kJ/mol (3.1%), and passes the marks that were set beforehand.", "check_of_the_search": "Of 139 random reactions that were searched again, with 2.5 times the effort and other random starts, 0 of 263 species and 2 of 32 saddles came out over 4 kJ/mol lower. The largest fall in a barrier was 41 kJ/mol (13%). The reaction enthalpies moved by a mean of 0.1 kJ/mol (0.04%). That leaves out 1 whose repeat hadn't ended.", "products_less_reactants": {"enthalpy_at_298_K_kJ_per_mol": {"ωB97M-V": 493.0, "PBE0-D3(BJ)": 457.4, "r²SCAN-D4": 454.4, "ωB97M(2)": 484.4, "CCSD(T)": 490.9}, "agreement": "The 5 values agree on its sign. They span 39 kJ/mol, or 8% of ωB97M-V's.", "its_parts_kJ_per_mol": {"ωB97M-V electronic energy": 505.0, "spin–orbit shift": 0.0, "PBE0-D3(BJ) zero-point energy": -13.1, "heating to 298 K": 1.1}, "PBE0-D3(BJ)_entropy_at_298_K_J_per_mol_K": 194, "ωB97M-V_Gibbs_energy_at_1_bar_kJ_per_mol": {"298 K": 435, "500 K": 393, "700 K": 351}, "D3(BJ)_dispersion's_part_of_PBE0's_value_kJ_per_mol": 14.9}, "the_broken_bond_in_PBE0-D3(BJ)": {"ligand": "OiPr", "distances_Å": {"Al–O": 1.686}, "bond_order": 0.8, "relaxed_force_constant_N_per_m": 402, "ligand's_intrinsic_charge_e": -0.47, "ligand's_Bader_charge_e": -0.84, "electronic_energy_to_part_the_unrelaxed_fragments_kJ_per_mol": 479, "their_relaxation_afterwards_kJ_per_mol": {"the rest": -5, "the ligand": -5}}, "ceilings_on_the_rate": {"method": "A rough ceiling, as no path was searched: the equilibrium constant, times the rate at which the two products would rejoin if every collision of hard spheres 5 Å across did so, and at most kT/h. A barrier to rejoining, a change of spin or the need to line up makes the real rate lower, perhaps by powers of ten. It's the forward rate alone, in the high-pressure limit, so a small molecule at a reactor's pressure can be far slower, and a surface far faster. The rates aren't checked against measurements, and an error of 10 kJ/mol changes one 8-fold at 300 °C. The methods share their entropies, whose error can be tenfold too, and isn't in the spread.", "200 °C": {"log10_of_the_rate_per_s": {"ωB97M-V": -34.2, "PBE0-D3(BJ)": -30.3, "r²SCAN-D4": -30.0, "ωB97M(2)": -33.3, "CCSD(T)": -34.0}, "spread_across_methods_in_powers_of_ten": 4.3, "in_ωB97M-V": {"set_by": "the products' parting", "ΔH_kJ_per_mol": 492, "log10_of_the_prefactor_of_exp(−ΔH/RT)_per_s": 20.0}}, "300 °C": {"log10_of_the_rate_per_s": {"ωB97M-V": -24.7, "PBE0-D3(BJ)": -21.5, "r²SCAN-D4": -21.2, "ωB97M(2)": -23.9, "CCSD(T)": -24.5}, "spread_across_methods_in_powers_of_ten": 3.5, "in_ωB97M-V": {"set_by": "the products' parting", "ΔH_kJ_per_mol": 491, "log10_of_the_prefactor_of_exp(−ΔH/RT)_per_s": 20.0}}, "400 °C": {"log10_of_the_rate_per_s": {"ωB97M-V": -18.0, "PBE0-D3(BJ)": -15.2, "r²SCAN-D4": -15.0, "ωB97M(2)": -17.3, "CCSD(T)": -17.8}, "spread_across_methods_in_powers_of_ten": 3.0, "in_ωB97M-V": {"set_by": "the products' parting", "ΔH_kJ_per_mol": 490, "log10_of_the_prefactor_of_exp(−ΔH/RT)_per_s": 20.0}}}, "species": [{"species": "Al(NMe2)(OiPr)2", "name": "(dimethylamido)diisopropoxoaluminium", "formula": "C8H20AlNO2", "spin": "singlet", "starts_relaxed": {"by the learned potential": 48, "by DFT, until clearly higher": 2}, "in_PBE0-D3(BJ)": {"bonds_to_the_centre": [{"ligand": "NMe2", "count": 1, "distances_Å": {"Al–N": 1.765}, "bond_order": 0.86, "relaxed_force_constant_N_per_m": 397, "ligand's_intrinsic_charge_e": -0.39}, {"ligand": "OiPr", "count": 2, "distances_Å": {"Al–O": 1.686}, "bond_order": 0.8, "relaxed_force_constant_N_per_m": 402, "ligand's_intrinsic_charge_e": -0.47}], "angles_degrees": {"N–Al–O": [117, 124], "O–Al–O": [120]}, "centre's_charge_e": {"intrinsic": 1.35, "Bader": 2.49}, "dipole_moment_D": 1.03, "highest_filled_level_eV": -6.17, "orbital_gap_eV": 5.84, "zero_point_energy_kJ_per_mol": 734.5, "entropy_at_298_K_J_per_mol_K": 548, "strongest_harmonic_infrared_bands_[cm⁻¹,km/mol]": [[1047, 135], [1213, 433], [1228, 233], [2976, 268], [3008, 148]], "atoms_Å": "Al 0.000 0.000 0.000; C 0.828 0.602 -2.652; N 1.169 0.336 -1.279; C 2.593 0.365 -1.045; H 1.163 1.599 -2.971; H -0.251 0.552 -2.807; H 1.292 -0.127 -3.332; H 2.816 0.149 0.000; H 3.117 -0.378 -1.663; H 3.022 1.348 -1.288; C -0.750 0.533 3.260; C 0.035 -0.668 2.763; C -0.830 -1.913 2.686; O 0.625 -0.394 1.516; H -1.151 0.354 4.260; H -0.110 1.416 3.300; H -1.588 0.737 2.588; H 0.858 -0.858 3.463; H -0.245 -2.759 2.324; H -1.236 -2.170 3.666; H -1.666 -1.747 2.001; C -3.996 0.161 -0.673; C -2.608 0.564 -1.129; C -2.462 2.072 -1.220; O -1.669 0.031 -0.233; H -4.202 0.581 0.314; H -4.074 -0.925 -0.605; H -4.756 0.522 -1.369; H -2.438 0.136 -2.127; H -2.638 2.523 -0.241; H -3.178 2.495 -1.928; H -1.458 2.347 -1.550"}}, {"species": "Al(NMe2)(OiPr)", "name": "(dimethylamido)(isopropoxo)aluminium", "formula": "C5H13AlNO", "spin": "doublet", "⟨S²⟩_in_ωB97M-V": 0.751, "starts_relaxed": {"by the learned potential": 32, "by DFT, until clearly higher": 3}, "in_PBE0-D3(BJ)": {"bonds_to_the_centre": [{"ligand": "NMe2", "count": 1, "distances_Å": {"Al–N": 1.779}, "bond_order": 0.94, "relaxed_force_constant_N_per_m": 367, "ligand's_intrinsic_charge_e": -0.37}, {"ligand": "OiPr", "count": 1, "distances_Å": {"Al–O": 1.695}, "bond_order": 0.84, "relaxed_force_constant_N_per_m": 363, "ligand's_intrinsic_charge_e": -0.48}], "angles_degrees": {"N–Al–O": [116]}, "centre's_charge_e": {"intrinsic": 0.85, "Bader": 1.65}, "centre's_intrinsic_spin_population": 0.87, "dipole_moment_D": 0.35, "highest_filled_level_eV": -5.65, "orbital_gap_eV": 3.44, "zero_point_energy_kJ_per_mol": 473.4, "entropy_at_298_K_J_per_mol_K": 443, "strongest_harmonic_infrared_bands_[cm⁻¹,km/mol]": [[1019, 131], [1067, 121], [1205, 272], [2979, 261], [3129, 107]], "atoms_Å": "Al 0.000 0.000 0.000; C 1.210 1.293 -2.220; N 0.083 0.566 -1.684; C -0.957 0.355 -2.660; H 0.910 2.286 -2.585; H 1.666 0.760 -3.065; H 1.976 1.432 -1.456; H -1.792 -0.200 -2.225; H -1.353 1.305 -3.043; H -0.592 -0.218 -3.524; C 2.986 -0.735 2.301; C 1.758 0.155 2.293; C 2.026 1.495 2.950; O 1.344 0.365 0.966; H 2.768 -1.695 1.831; H 3.795 -0.257 1.745; H 3.328 -0.919 3.322; H 0.959 -0.352 2.855; H 2.815 2.023 2.410; H 1.129 2.116 2.936; H 2.342 1.365 3.987"}}, {"species": "OiPr", "name": "isopropoxyl radical", "formula": "C3H7O", "smiles": "CC(C)[O]", "spin": "doublet", "⟨S²⟩_in_ωB97M-V": 0.754}], "run_times": ["search over shapes, conformers and spins, with the learned potential OrbMol-v2, 3 runs (11 to 32 atoms): 14 to 280 s each on 4 vCPUs (AMD EPYC).", "PBE0-D3(BJ) relaxations and vibrations, in the DFT code (32 atoms): 229 s on 16 vCPUs (AMD EPYC).", "single points in four functionals, with PBE0's charges and bond orders, in the DFT code (32 atoms): 118 s on 16 vCPUs (AMD EPYC).", "PBE0-D3(BJ) relaxations and vibrations, in the DFT code (21 atoms): 227 s on 8 vCPUs (AMD EPYC).", "single points in four functionals, with PBE0's charges and bond orders, in the DFT code (21 atoms): 92 s on 8 vCPUs (AMD EPYC).", "PBE0-D3(BJ) relaxations and vibrations, in the DFT code (11 atoms): 35 s on 4 vCPUs (AMD EPYC).", "single points in four functionals, with PBE0's charges and bond orders, in the DFT code (11 atoms): 49 s on 4 vCPUs (AMD EPYC).", "CCSD(T) in a triple-zeta basis, and MP2 in a quadruple-zeta one, in the DFT code (32 atoms): 39 s on one H100.", "CCSD(T) in a triple-zeta basis, and MP2 in a quadruple-zeta one, in the DFT code, in which at least one calculation stopped for want of memory (21 atoms): 190 s on 16 vCPUs (AMD EPYC).", "CCSD(T) in a triple-zeta basis, and MP2 in a quadruple-zeta one, in the DFT code (21 atoms): 1,064 s on 32 vCPUs (AMD EPYC).", "CCSD(T) in a triple-zeta basis, and MP2 in a quadruple-zeta one, in the DFT code (11 atoms): 95 s on 8 vCPUs (AMD EPYC).", "PBE0-D3(BJ) single points of the two unrelaxed fragments, in the DFT code (21 atoms): 8 s on 8 vCPUs (AMD EPYC)."]}